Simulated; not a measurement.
{"formula": "CuAlTeSe", "space_group": "I2_12_12_1", "property": "Raman spectrum", "method": {"name": "harmonic modes at Γ, from force constants, Born charges and Raman tensors by perturbation theory in r²SCAN, with Placzek's formula for a powder's areas at 532 nm and 300 K, off resonance", "program": "The DFT code, with our own scripts for the modes, their symmetries and their areas", "known_error": "In our tests on 40 insulators, half of 110 measured Raman lines were met within 1.4%, and nine in ten within 7%; the line of largest area was the one that is measured strongest in 8 of 10 crystals (whose spectra we took from memory), and no efficiency was set against a measured one."}, "notes": ["Strongest means of largest area. Widths aren't calculated, and a narrow line may stand taller.", "Only a few kinds of bond are examined in naming a mode's motion, so it may also stretch others.", "The values leave out spin–orbit coupling.", "The remaining notes are on the crystal's structure and ground state.", "r²SCAN puts Cu's and Ag's filled d levels too high, so such a compound's gap is typically 0.6 to 1.1 eV too narrow, and can close.", "With spin–orbit coupling a gap in r²SCAN is usually too narrow, so it needn't be nearer the real one than the gap without."], "caution": "Some of these results are doubtful; see the notes after them.", "values": {"lines_allowed_by_symmetry": 21, "strongest_line_cm-1": 173, "strongest_line_percent_of_area": 42, "strongest_line_efficiency_1e-9_per_cm_per_sr": 2600, "total_efficiency_1e-9_per_cm_per_sr": 6100, "lines": [{"frequency_cm-1": 60, "symmetry": "B3", "area_percent_of_strongest": 5, "kinetic_energy_and_motion": "Cu 48%, Te 30%, Se 18%"}, {"frequency_cm-1": 60, "symmetry": "B2", "area_percent_of_strongest": 2, "kinetic_energy_and_motion": "Cu 56%, Se 21%, Te 21%"}, {"frequency_cm-1": 84, "symmetry": "B1", "area_percent_of_strongest": "<1", "kinetic_energy_and_motion": "Te 43%, Cu 34%"}, {"frequency_cm-1": 88, "symmetry": "A", "area_percent_of_strongest": 10, "kinetic_energy_and_motion": "Cu 53%, Te 34%"}, {"frequency_cm-1": 91, "symmetry": "B3", "area_percent_of_strongest": 4, "kinetic_energy_and_motion": "Te 61%, Cu 25%"}, {"frequency_cm-1": 105, "symmetry": "B2", "area_percent_of_strongest": "<1", "kinetic_energy_and_motion": "Se 58%, Al 20%, Cu 18%"}, {"frequency_cm-1": 143, "symmetry": "B3", "area_percent_of_strongest": 9, "kinetic_energy_and_motion": "Cu 51%, Se 38%; stretches Cu–Se"}, {"frequency_cm-1": 153, "symmetry": "B2", "area_percent_of_strongest": 4, "kinetic_energy_and_motion": "Cu 72%, Te 21%"}, {"frequency_cm-1": 155, "symmetry": "B1", "area_percent_of_strongest": "<1", "kinetic_energy_and_motion": "Te 51%, Se 40%"}, {"frequency_cm-1": 155, "symmetry": "A", "area_percent_of_strongest": 53, "kinetic_energy_and_motion": "Te 61%, Cu 26%"}, {"frequency_cm-1": 170, "symmetry": "B2", "area_percent_of_strongest": 12, "kinetic_energy_and_motion": "Se 65%, Cu 32%; stretches Cu–Se"}, {"frequency_cm-1": 171, "symmetry": "B3", "area_percent_of_strongest": 9, "kinetic_energy_and_motion": "Cu 55%, Te 45%"}, {"frequency_cm-1": 173, "symmetry": "A", "area_percent_of_strongest": 100, "kinetic_energy_and_motion": "Se 76%, Cu 20%; stretches Cu–Se"}, {"frequency_cm-1": 175, "symmetry": "B1", "area_percent_of_strongest": 16, "kinetic_energy_and_motion": "Se 47%, Cu 35%, Te 17%; stretches Cu–Se"}, {"frequency_cm-1": 179, "symmetry": "B1", "area_percent_of_strongest": 2, "kinetic_energy_and_motion": "Se 59%, Te 37%"}, {"frequency_cm-1": 307, "symmetry": "B1", "area_percent_of_strongest": "<1", "kinetic_energy_and_motion": "Al 76%, Se 16%; stretches Al–Se"}, {"frequency_cm-1": 310, "symmetry": "B2", "area_percent_of_strongest": "<1", "kinetic_energy_and_motion": "Al 77%, Se 21%; stretches Al–Se"}, {"frequency_cm-1": 312, "symmetry": "B3", "area_percent_of_strongest": "<1", "kinetic_energy_and_motion": "Al 85%"}, {"frequency_cm-1": 334, "symmetry": "B2", "area_percent_of_strongest": "<1", "kinetic_energy_and_motion": "Al 89%"}, {"frequency_cm-1": 336, "symmetry": "B3", "area_percent_of_strongest": "<1", "kinetic_energy_and_motion": "Al 86%; stretches Al–Se"}, {"frequency_cm-1": 340, "symmetry": "A", "area_percent_of_strongest": 7, "kinetic_energy_and_motion": "Al 91%; stretches Al–Se"}], "optical_modes_by_where_symmetry_allows_them": {"Raman": "4A", "Raman and infrared": "5B1 + 6B2 + 6B3"}, "mean_electronic_permittivity": 7.84}, "structure": {"cell": {"a": 5.835, "b": 5.831, "c": 11.495}, "sites": [["Cu", "4c", 0, 0.25, 0.1362], ["Al", "4c", 0, 0.25, 0.6341], ["Te", "4b", 0.25, 0.0091, 0], ["Se", "4a", 0.7447, 0, 0.25]], "relaxed_in": "r²SCAN", "starting_structure": "a calculated one from the Open Quantum Materials Database"}, "ground_state": {"method": "r²SCAN", "program": "dft", "energy_above_hull_meV_per_atom": 26, "magnetic_order": "none"}, "notes_on_the_results": {"notes": ["In the vibration at 173 cm⁻¹, with the largest move of an atom taken as 0.1 Å, the first-order changes of length include +0.04 Å for Al–Se (2.44 Å long), −0.09 Å for Cu–Se (2.46 Å long), +0.04 Å for Cu–Te (2.56 Å long) and +0.02 Å for Al–Te (2.61 Å long).", "With a least direct gap of only 1.21 eV in r²SCAN, the Raman strengths are rough, and in our test a gap of 1.2 eV gave ZnO the wrong strongest line. They grow fast as a gap narrows, so any error in the gap shows in them, and a laser of 2.33 eV that is near the real gap, or above it, gives other strengths, by resonance.", "Polar modes are given at their transverse frequencies, with only the Raman area that is scattered within about 15 cm⁻¹ of those. Their longitudinal and oblique waves scatter at other frequencies, up to 358 cm⁻¹, and are left out of the lines, the total and the shares.", "A separate calculation of its harmonic spectrum, by frozen waves, found no imaginary mode at its own wavevectors."]}, "run_times": {"this_property": ["r²SCAN DFPT Γ-point phonons, permittivity and Born charges with their ground state (8 atoms, 128 k-points, further k-points of its own for the field's response): 75 s on 16 vCPUs (AMD EPYC).", "r²SCAN DFPT Raman tensors and χ⁽²⁾ with their ground state (8 atoms, 4×4×4 k-mesh, 8×8×8 k-mesh for the density and further k-points of its own for the field's response): 4.9 min on 16 vCPUs (AMD EPYC).", "Together these used 98 vCPU-minutes."]}}